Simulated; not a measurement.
{"formula": "Pb2Sb2O7", "space_group": "Ima2", "property": "relaxed structure and formation energy", "method": {"name": "r²SCAN", "program": "dft", "known_error": "On oxides and halides in our tests, it missed measured formation enthalpies by 0.07 eV per atom and volumes by 1% on average. Its competing phases and elements may have used any of our builds. Put on one zero, their energies agreed within 0.13 meV per atom in nine of ten, but about one magnetic run in fifty ended in another state."}, "notes": ["A learned potential took the relaxation's first steps, and DFT finished it. No distortion of lower symmetry was looked for, except any that an order of spins or orbitals brings, so the crystal may be unstable against one.", "The values with spin–orbit coupling rest on a further run, with no atom moved. All the others leave it out. In our tests on four compounds of Pb, formation energies lay 0.12 eV per atom below measured enthalpies on average without the coupling, and 0.03 below with it.", "The hull is built from a list of measured and predicted phases of these elements, in the same method. Most of those were relaxed by a learned potential and then loosely by DFT, which in a few left the potential's cell as it was.", "Without spin–orbit coupling, which lowers free atoms of Tl, Pb, Bi and Po, the cohesive energy is too high.", "A label such as Pb1 counts that element's sites, in the structure's order.", "The formation energy is relative to fcc Pb, rhombohedral Sb and O₂ molecules.", "The gap in r²SCAN is typically 20 to 30% too narrow, by our tests."], "structure": {"cell": {"a": 10.47, "b": 7.903, "c": 7.505}, "sites": [["Pb", "4a", 0, 0, 0], ["Pb", "4b", 0.25, 0.2072, 0.2797], ["Sb", "4a", 0, 0, 0.5134], ["Sb", "4b", 0.25, 0.7477, 0.2613], ["O", "4b", 0.25, 0.6587, 0.5122], ["O", "8c", 0.0891, 0.2136, 0.5063], ["O", "8c", 0.1159, 0.577, 0.2132], ["O", "8c", 0.1215, 0.572, 0.8142]], "relaxed_in": "r²SCAN", "before_relaxation": {"source": "a calculated one from the Materials Project", "space_group": "Ima2", "cell": {"a": 10.463, "b": 7.899, "c": 7.5}, "sites": [["Pb", "4a", 0, 0, 0], ["Pb", "4b", 0.25, 0.209, 0.2764], ["Sb", "4a", 0, 0, 0.5129], ["Sb", "4b", 0.25, 0.7476, 0.2611], ["O", "4b", 0.25, 0.6586, 0.5119], ["O", "8c", 0.0893, 0.2141, 0.5062], ["O", "8c", 0.1162, 0.5764, 0.2127], ["O", "8c", 0.1213, 0.5721, 0.8137]]}}, "values": {"formation_energy_eV_per_atom": -1.505, "energy_above_hull_meV_per_atom": 4, "cohesive_energy_eV_per_atom": 4.29, "band_gap_eV": 2.42, "gap_is_direct": false, "least_direct_gap_eV": 2.55, "density_g_per_cm3": 8.24, "volume_Å3_per_atom": 14.11, "magnetic_order": "none", "formation_energy_with_spin_orbit_eV_per_atom": -1.437, "band_gap_with_spin_orbit_eV": 2.36, "least_direct_gap_with_spin_orbit_eV": 2.54, "dimensions_of_bonding": 3, "is_polar": true, "nearest_neighbours_Å": {"Sb–O": 1.93, "Pb–O": 2.39}, "neighbours": {"Pb1": "8 O at 2.45 to 2.90 Å [PbO₈ hexagonal bipyramid]", "Pb2": "6 O (2 at 2.39, 2 at 2.60 and 2 at 2.73 Å)", "Sb1 and Sb2": "6 O at 1.93 to 2.04 Å [SbO₆ octahedron, angles 84 to 95°]", "O1 and O4": "2 Sb at 2.00 to 2.04 Å (138 to 140° apart) and 2 Pb at 2.60 to 2.90 Å", "O2": "1 Sb at 1.93 Å and 3 Pb (1 at 2.39, 1 at 2.45 and 1 at 2.73 Å)", "O3": "2 Sb at 1.98 and 2.02 Å (140° apart) and 1 Pb at 2.55 Å"}, "shortest_distances_of_other_pairs_Å": {"Pb–Sb": 3.55, "Pb–Pb": 3.73, "Sb–Sb": 3.75}, "lowest_mixture_of_other_formulas": [{"formula": "Pb14Sb10O39", "space_group": "Amm2", "share_of_atoms": 0.636, "formation_energy_eV_per_atom": -1.483, "structure_is_by_analogy": true}, {"formula": "PbSb2O6", "space_group": "P-31m", "share_of_atoms": 0.364, "formation_energy_eV_per_atom": -1.552, "structure_is_from": "the Materials Project"}], "energy_above_that_mixture_meV_per_atom": 4}, "measured": ["Measured: volume 13.93 Å³/atom (diffraction)."], "notes_on_the_results": {"notes": ["Through its 8 O, Pb1 shares edges with 2 Pb and 6 Sb, and corners with 4 Pb and 2 Sb. Through its 6 O, Pb2 shares edges with 4 Pb and 3 Sb, and corners with 2 Pb (Pb–O–Pb 106°) and 2 Sb. Through its 6 O, Sb1 shares edges with 4 Pb, and corners with 4 Pb and 4 Sb (Sb–O–Sb 140°). Through its 6 O, Sb2 shares edges with 5 Pb, and corners with 6 Sb (Sb–O–Sb 138 to 140°).", "Learned potentials relaxed some other structures of this formula and put them higher, and DFT didn't calculate them. The nearest is in space group Fd-3m, and is estimated to lie about 80 meV per atom higher.", "The relaxed crystal is itself among the listed phases, one from the Materials Project, and the Materials Project or the COD lists a sample in its space group.", "No moments survive from a start with parallel spins.", "The band gap is indirect, from a point near k = (0, 0, 0.25) to a point near k = (0, 0.33, 0). The least direct gap lies at Γ. Here k is in the reciprocal axes of the conventional cell."]}, "run_times": {"relaxation_and_ground_state": ["The learned potential PET-MAD, first guess at the structure, which DFT may not use (22 atoms): 26 s on 4 vCPUs (AMD EPYC).", "r²SCAN single point, 3 runs (22 atoms): from 19 s (3×3×3 k-mesh) to 33 s (5×5×5 k-mesh) on 4 vCPUs (Intel Xeon), summing to 79 s.", "r²SCAN relaxation (22 atoms, 3×3×3 k-mesh, 5 steps): 6 s on 16 vCPUs (AMD EPYC).", "r²SCAN single point with band energies (22 atoms, 3×3×3 k-mesh, bands at 55 k-points): 43 s on 4 vCPUs (Intel Xeon 6975P-C).", "r²SCAN single point with band energies (22 atoms, 3×3×3 k-mesh, bands at 18 k-points): 7 s on 16 vCPUs (AMD EPYC).", "r²SCAN+SOC single point with band energies (22 atoms, 3×3×3 k-mesh, bands at 10 k-points): 3 s on one H100 GPU.", "Together these used 13 vCPU-minutes and 3 s of an H100."]}}